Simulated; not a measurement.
{"formula": "CaHfTaIr2", "space_group": "I-4m2", "property": "electric field gradients and quadrupole couplings", "method": {"name": "r²SCAN", "program": "dft", "known_error": "These runs use's own PAW data, which differ from the ground state's."}, "notes": ["The gradients are for atoms at rest. Vzz is the tensor's principal value of largest size. A coupling is the size of eQVzz/h, for the isotope's tabulated quadrupole moment Q (Stone, IAEA, INDC(NDS)-0833, 2021).", "Spin–orbit coupling is left out, which can move the gradients at and beside Hf, Ta and Ir. In our tests it moved some heavy elements' by next to nothing, and Bi's in Bi₂Se₃ by over half."], "caution": "Some of these results are doubtful; see the notes after them.", "structure": {"cell": {"a": 4.449, "c": 10.704}, "sites": [["Ca", "2a", 0, 0, 0], ["Hf", "2c", 0, 0.5, 0.25], ["Ta", "2d", 0, 0.5, 0.75], ["Ir", "4e", 0, 0, 0.3796]], "relaxed_in": "r²SCAN", "starting_structure": "a calculated one from the Alexandria database"}, "values": {"sites": {"Ca": {"Vzz_1e21_V_per_m2": 1.71, "asymmetry": 0.0, "isotope": "43Ca", "quadrupole_coupling_size_MHz": 1.69, "highest_NQR_line_MHz": 0.361}, "Hf": {"Vzz_1e21_V_per_m2": 27.6, "asymmetry": 0.0, "isotope": "177Hf", "quadrupole_coupling_size_MHz": 2246, "highest_NQR_line_MHz": 481}, "Ta": {"Vzz_1e21_V_per_m2": 20.1, "asymmetry": 0.0, "isotope": "181Ta", "quadrupole_coupling_size_MHz": 1540, "highest_NQR_line_MHz": 330}, "Ir": {"Vzz_1e21_V_per_m2": -24.2, "asymmetry": 0.31, "Vzz_axis": "along c (towards a neighbouring Ir)", "isotope": "191Ir", "quadrupole_coupling_size_MHz": 478, "highest_NQR_line_MHz": 243}}}, "ground_state": {"method": "r²SCAN", "program": "dft", "energy_above_hull_meV_per_atom": 10, "magnetic_order": "none"}, "notes_on_the_results": {"notes": ["By Löwdin's projections in the DFT code, Ir's d orbitals hold 7.96 electrons, and dxy + dx²−y² − (dxz + dyz)/2 − dz² is +0.03, with z along the axis of Vzz. These counts move charge from anions to cations, so they compare only between sites with like neighbours, and to about 0.03 electron. A positive imbalance makes Vzz more positive, but uneven p orbitals, which aren't counted, often outweigh it.", "The gradient at Ir is less sure than the known error says.", "At Ca, Hf and Ta, a coarser mesh of k-points may change the gradient by up to a quarter, or by 0.04 × 10²¹ V/m² where it is small."]}, "run_times": {"this_property": ["r²SCAN single point with electric field gradients (5 atoms, 3,888 k-points): 1.9 min on 4 vCPUs (Intel Xeon).", "r²SCAN single point with electric field gradients on a coarser k-mesh as a check (5 atoms, 1,728 k-points): 2.2 min on 4 vCPUs (Intel Xeon).", "r²SCAN single point (5 atoms, 864 k-points): 35 s on 4 vCPUs (AMD EPYC).", "Together these used 19 vCPU-minutes."]}}